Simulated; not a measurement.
{"formula": "K3Na2BiF9", "space_group": "P-3m1", "property": "relaxed structure and formation energy", "method": {"name": "r²SCAN", "program": "dft", "known_error": "On oxides and halides in our tests, it missed measured formation enthalpies by 0.07 eV per atom and volumes by 1% on average. Its competing phases and elements may have used any of our builds. Put on one zero, their energies agreed within 0.13 meV per atom in nine of ten, but about one magnetic run in fifty ended in another state."}, "notes": ["A learned potential took the relaxation's first steps, and DFT finished it. No distortion of lower symmetry was looked for, except any that an order of spins or orbitals brings, so the crystal may be unstable against one.", "The values with spin–orbit coupling rest on a further run, with no atom moved and the spins started along c. All the others leave it out. In our tests on four compounds of Pb, formation energies lay 0.12 eV per atom below measured enthalpies on average without the coupling, and 0.03 below with it.", "Without spin–orbit coupling, which lowers free atoms of Tl, Pb, Bi and Po, the cohesive energy is too high.", "A label such as K1 counts that element's sites, in the structure's order.", "The formation energy is relative to bcc K, bcc Na, rhombohedral Bi and F₂ molecules.", "Our list of phases has no other structure of this formula, so none was compared.", "Its gap is called direct or indirect in the zone of the magnetic cell, which is twice as large as the crystal's primitive cell and folds its bands.", "r²SCAN can choose the wrong magnetic order, or give one to a crystal that really has none."], "caution": "Some of these results are doubtful; see the notes after them.", "structure": {"cell": {"a": 6.105, "c": 7.897}, "sites": [["K", "1a", 0, 0, 0], ["K", "2d", "1/3", "2/3", 0.2368], ["Na", "2d", "1/3", "2/3", 0.8378], ["Bi", "1b", 0, 0, 0.5], ["F", "3e", 0.5, 0, 0], ["F", "6i", 0.1602, 0.8398, 0.6633]], "relaxed_in": "r²SCAN", "before_relaxation": {"source": "a calculated one from the Alexandria database", "space_group": "P-3m1", "cell": {"a": 6.249, "c": 8.049}, "sites": [["K", "1a", 0, 0, 0], ["K", "2d", "1/3", "2/3", 0.2355], ["Na", "2d", "1/3", "2/3", 0.8369], ["Bi", "1b", 0, 0, 0.5], ["F", "3e", 0.5, 0, 0], ["F", "6i", 0.1593, 0.8407, 0.6635]]}}, "values": {"formation_energy_eV_per_atom": -2.711, "energy_above_hull_meV_per_atom": 82, "cohesive_energy_eV_per_atom": 3.7, "band_gap_eV": 0.58, "gap_is_direct": false, "least_direct_gap_eV": 0.69, "density_g_per_cm3": 3.54, "volume_Å3_per_atom": 17.0, "magnetic_order": "antiferromagnetic", "kind_of_order_is_decided_in_this_method": true, "net_moment_μB_per_formula_unit": 0.0, "formation_energy_with_spin_orbit_eV_per_atom": -2.674, "band_gap_with_spin_orbit_eV": 0.59, "dimensions_of_bonding": 3, "is_polar": false, "nearest_neighbours_Å": {"Bi–F": 2.13, "Na–F": 2.18, "K–F": 2.57}, "neighbours": {"K1": "12 F (6 at 3.05 and 6 at 3.15 Å) [KF₁₂ cuboctahedron]", "K2": "9 F (3 at 2.57 and 6 at 3.15 Å) and 1 Na at 3.15 Å", "Na": "6 F (3 at 2.18 and 3 at 2.29 Å) [NaF₆ octahedron]", "Bi": "6 F at 2.13 Å [BiF₆ octahedron]", "F1": "2 Na at 2.18 Å (180° apart) and 4 K (2 at 2.57 and 2 at 3.05 Å)", "F2": "1 Bi at 2.13 Å, 1 Na at 2.29 Å and 3 K at 3.15 Å"}, "shortest_distances_of_other_pairs_Å": {"K–Bi": 3.95, "K–K": 3.99}, "lowest_mixture_of_other_formulas": [{"formula": "K3BiF8", "space_group": "C2/c", "share_of_atoms": 0.4, "formation_energy_eV_per_atom": -2.634, "structure_is_by_analogy": true}, {"formula": "NaF", "space_group": "Fm-3m", "share_of_atoms": 0.267, "formation_energy_eV_per_atom": -2.951, "structure_is_from": "the Materials Project"}, {"formula": "K2BiF5", "space_group": "Pnma", "share_of_atoms": 0.267, "formation_energy_eV_per_atom": -2.842, "structure_is_from": "the Materials Project"}, {"formula": "KF", "space_group": "Fm-3m", "share_of_atoms": 0.067, "formation_energy_eV_per_atom": -2.929, "structure_is_from": "the Materials Project"}], "energy_above_that_mixture_meV_per_atom": 82}, "notes_on_the_results": {"notes": ["The hull is built from a list of measured and predicted phases of these elements, in the same method. Most of those were relaxed by a learned potential and then loosely by DFT, which in a few left the potential's cell as it was. Unlike the crystal, the competing phases and elements weren't searched for opposed orders of spins that no one atom holds, which could lower some of them.", "Through its 6 F, Na shares corners with 3 Na (Na–F–Na 180°) and 3 Bi. Through its 6 F, Bi shares corners with 6 Na. That count leaves out K.", "Each spin is spread over several atoms or lies between them. The spin density's absolute value adds up to 1.09 μB per formula unit, and the moments within atomic spheres, without their signs, to 0.85. The state that counts as parallel spins has a net moment of 1.00 μB per formula unit.", "Spin–orbit coupling changes the gap by at most a third, and on average narrows the direct gaps by under a third of the least one, so the bands are taken not to be inverted by it.", "Where a spin is spread over several atoms, as here, the gap in r²SCAN was typically about half of HSE06's in our tests.", "By the formula's charges, its Bi has a partly filled s shell, so in the real crystal those ions may split into two valences, and have no moments. In our tests the lowest forms of BaBiO₃, SrBiO₃ and BiO₂ had two Bi sites and no moments."]}, "run_times": {"relaxation_and_ground_state": ["The learned potential PET-MAD, first guess at the structure, which DFT may not use (15 atoms): 9 s on 4 vCPUs (AMD EPYC).", "r²SCAN single point, 6 runs: from 9 s (15 atoms, 4×4×4 k-mesh, light settings) to 27 s (15 atoms, 144 k-points, spin-polarised) on 4 vCPUs (Intel Xeon), summing to 1.7 min.", "r²SCAN single point, 3 runs: from 9 s (15 atoms, 448 k-points) to 12 s (30 atoms, 32 k-points, spin-polarised, light settings) on 16 vCPUs (Intel Xeon), summing to 30 s.", "r²SCAN relaxation (15 atoms, 100 k-points, spin-polarised, 5 steps): 15 s on 16 vCPUs (Intel Xeon).", "r²SCAN single point, 16 runs (spin-polarised): from 6 s (15 atoms, 48 k-points, light settings) to 1.9 min (30 atoms, 72 k-points) on 4 vCPUs (Intel Xeon), summing to 12 min.", "r²SCAN single point with band energies, 2 runs (30 atoms, 72 k-points, spin-polarised): 64 s (bands at 59 k-points) and 2.0 min (bands at 90 k-points) on 16 vCPUs (Intel Xeon).", "r²SCAN single point with band energies (30 atoms, 24 k-points, bands at 11 k-points, spin-polarised): 2.8 min on 4 vCPUs (Intel Xeon).", "r²SCAN+SOC single point with band energies (30 atoms, 24 k-points, bands at 11 k-points): 18 min on 4 vCPUs (Intel Xeon).", "r²SCAN+SOC single point with band energies (30 atoms, 24 k-points, with a search for the band edges over many further k-points): 85 min on 16 vCPUs (Intel Xeon).", "Together these used 26 vCPU-hours."]}}